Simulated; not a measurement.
{"formula": "Rb2(O2)(OH)", "space_group": "Fmmm", "property": "refractive index and optical absorption", "method": {"name": "r²SCAN by independent particles, moved to HSE06's gap, without excitons, local fields, phonons or spin–orbit coupling", "program": "dft", "known_error": "We have no test on magnets, and in our tests on 54 other crystals with direct gaps over 1.2 eV, it missed the refractive index measured below the gap by 3% on average."}, "notes": ["The onsets share the error of HSE06's gap. We have no test on such magnets, and in our tests on 44 magnetic insulators of 3d metals HSE06 missed the measured gap by 0.7 eV on average.", "Coordinates of k are in the reciprocal axes of the conventional cell.", "The remaining notes are on the crystal's structure and ground state.", "Where the moments lie on non-metals, the gap in r²SCAN can be far narrower than a hybrid functional's.", "r²SCAN can choose the wrong magnetic order, or give one to a crystal that really has none."], "caution": "Some of these results are doubtful; see the notes after them.", "structure": {"cell": {"a": 7.666, "b": 9.01, "c": 11.924}, "sites": [["Rb", "8f", 0.25, 0.25, 0.25], ["Rb", "8g", 0.2116, 0, 0], ["O", "8i", 0, 0, 0.1973], ["O", "16m", 0, 0.1944, 0.4439], ["H", "8i", 0, 0, 0.2781]], "relaxed_in": "r²SCAN", "starting_structure": "a calculated one from the Alexandria database"}, "values": {"refractive_index_at_long_wavelengths": 1.55, "electronic_permittivity": 2.41, "refractive_index_at_589_nm": 1.58, "refractive_index_at_589_nm_by_polarisation": {"along a": 1.52, "along b": 1.56, "along c": 1.66}, "birefringence_at_long_wavelengths": 0.126, "birefringence_at_589_nm": 0.141, "abbe_number": null, "onset_of_direct_absorption_at_1_per_μm_eV": 2.74, "onset_above_band_gap_eV": 0.21, "onset_of_direct_absorption_at_10_per_μm_eV": 3.73, "direct_absorption_at_589_nm_per_μm": 0, "efficiency_of_an_ideal_solar_cell_0.5_μm_thick_by_direct_absorption_percent": 3.4}, "ground_state": {"method": "r²SCAN", "program": "dft", "energy_above_hull_meV_per_atom": 28, "magnetic_order": "antiferromagnetic"}, "notes_on_the_results": {"notes": ["Every transition is moved up by 1.80 eV, which makes the least direct gap 2.72 eV, as in HSE06. The band gap in HSE06 is 2.53 eV, and without phonons nothing is absorbed between the two.", "The transition across r²SCAN's least direct gap, at the zone-boundary point k = (1, 0, 0), is forbidden or nearly so: its Kane energy 2|p|²/m is under 0.01 eV. No transition at that point up to 3.0 eV higher has a mean Kane energy of 1 eV.", "The polarisations' onsets lie close together: their spread, from where one reaches 1 per μm to where all do, is 0.05 eV.", "Up to 10 eV, the mean ε₂, smoothed by 0.1 eV, has peaks of 1.2 at 3.8 eV, 0.30 at 4.5 eV, 2.8 at 7.3 eV and 0.96 at 9.4 eV.", "The mean index rises by 0.0356 from 656 to 486 nm, for an Abbe number of 16.3, which doesn't count, since the crystal absorbs at or near those wavelengths.", "Sunlight (AM1.5G) offers 5.8 mA/cm² above the band gap of 2.53 eV, of which a film 500 nm thick on a mirror, with no reflection at its front, absorbs 1.7 by direct transitions. With only the radiative loss of a perfect absorber with that gap, a film's efficiency would be 3.4%. That is as uncertain as the absorption near the edge.", "The shift exceeds the gap that it corrects, so the strength of the absorption near the edge is uncertain. Where that absorption is strong, the index is uncertain too, even at long wavelengths. In a magnet one shift for all transitions is crude, and those within an ion's own shell, which colour many such crystals, are missing. Local fields, which are strong in a molecule or a molecular ion, would lower the index most along its bonds, and can halve the birefringence.", "The remaining notes are on the crystal's structure and ground state.", "The crystal's relaxation moved far from the starting structure."]}, "run_times": {"this_property": ["HSE06 single point with band energies (12 atoms, 45 k-points, bands at 6 k-points, spin-polarised): 38 s on 16 vCPUs (Intel Xeon).", "r²SCAN single point with independent-particle optics (12 atoms, 192 k-points, 48-point k-mesh for the optics, 79 bands, k·p interpolation between the k-points, spin-polarised): 79 s on 4 vCPUs (Intel Xeon).", "r²SCAN single point with independent-particle optics (12 atoms, 192 k-points, 1 k-point for the optics, 17 empty bands, spin-polarised): 83 s on 4 vCPUs (Intel Xeon).", "Together these used 21 vCPU-minutes."]}}